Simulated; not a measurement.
{"formula": "Sn2P2S6", "space_group": "Pc", "property": "an insulator's quasiparticle gap, as photoemission measures it", "method": {"name": "G₀W₀, starting from the crystal as relaxed in r²SCAN", "program": "dft", "settings": {"start": "HSE06"}, "as_run": ["G₀W₀ from HSE06, by the DFT code, on the structure that r²SCAN relaxed in the DFT code, with the screening's full dependence on frequency and without spin–orbit coupling or phonons."], "by_quantity": ["band gap, least direct gap: G₀W₀ from HSE06"], "in_general": "One step of many-body perturbation theory corrects a starting functional's band edges for screened exchange and correlation. Excitons, phonons and spin–orbit coupling, which usually lower absorption edges, are left out. Started from r²SCAN it averaged 0.1 eV above 24 simple solids' measured gaps, and started from HSE06 0.3, scattering by 0.2. From r²SCAN, shallow filled d levels left gaps too narrow, by 1.4 eV in CuCl and 0.5 in ZnO, probably partly because our basis is incomplete. The DFT code calculates the quasiparticle levels. Our own scripts extrapolate them in plane waves and k-points, interpolate the corrections onto the crystal's denser bands, and for heavy atoms may estimate spin–orbit coupling from its effect in r²SCAN."}, "notes": ["G₀W₀ from HSE06, by the DFT code, on the structure that r²SCAN relaxed in the DFT code, with the screening's full dependence on frequency and without spin–orbit coupling or phonons."], "caution": "Some of these results are doubtful; see the notes after them.", "structure": {"cell": {"a": 6.601, "b": 7.577, "c": 11.885, "beta": 123.88}, "sites": [["Sn", "2a", 0, 0.1042, 0], ["Sn", "2a", 0.4599, 0.3623, 0.5175], ["P", "2a", 0.08, 0.3628, 0.6414], ["P", "2a", 0.3289, 0.1435, 0.7708], ["S", "2a", 0.101, 0.0527, 0.2494], ["S", "2a", 0.3121, 0.4507, 0.1524], ["S", "2a", 0.4889, 0.0681, 0.6723], ["S", "2a", 0.5569, 0.2309, 0.9612], ["S", "2a", 0.8575, 0.2513, 0.4562], ["S", "2a", 0.905, 0.4525, 0.726]], "relaxed_in": "r²SCAN", "starting_structure": "a measured one from the Crystallography Open Database"}, "values": {"band_gap_by_G₀W₀_from_HSE06_in_eV": 3.42, "least_direct_gap_by_G₀W₀_from_HSE06_in_eV": 3.51, "excess_of_the_least_direct_gap_over_the_band_gap_by_G₀W₀_from_HSE06_in_eV": 0.1}, "notes_on_the_results": {"notes": ["Band gap by G₀W₀: 3.42 eV, indirect, from a point near k = (0.07, 0.3, −0.07) to a point near k = (0.5, 0.25, −1). The least direct gap is 3.51 eV, at the zone-boundary point k = (0.5, 0, −1). Here k is in the reciprocal axes of the conventional cell.", "In HSE06, G₀W₀'s two edge states lie 2.82 eV apart. With bare exact exchange in place of HSE06's exchange and correlation they would lie 7.9 eV apart, so screening takes back 4.4 eV. The quasiparticles' weights Z are 0.79 at the top and 0.81 at the bottom.", "Convergence: 16 k-points, with the screening and the empty bands cut off at 100 eV, give an unconverged 3.26 eV. Extrapolating the mesh, from 8 and 16 points, changes that by 0.00 eV. Extrapolating the basis, by runs with harder PAW files and cutoffs of up to 260 eV on a coarser mesh, from r²SCAN, and by a remainder that is fitted to higher cutoffs in small cells, changes it by +0.16 eV. An edge lies between the mesh's points, where the correction is interpolated. The numerical error is about ±0.06 eV, mostly from the basis.", "Spin–orbit coupling narrows r²SCAN's gap by 0.04 eV."], "on_the_method": {"caveats": ["An edge lies between the mesh's points, where the correction is interpolated. The numerical error is about ±0.06 eV, mostly from the basis."], "uncertainty_of_the_calculation": {"band gap": "0.06 eV"}}}, "run_times": {"this_calculation": ["G₀W₀@HSE06 quasiparticle energies with their ground state (20 atoms, 8 k-points, 1,195 bands, 100 eV screening cutoff): 3.3 min on 16 vCPUs (Intel Xeon).", "G₀W₀@HSE06 quasiparticle energies with their ground state (20 atoms, 16 k-points, 1,195 bands, 100 eV screening cutoff): 2.7 min on 60 vCPUs (Intel Xeon).", "G₀W₀@r²SCAN quasiparticle energies with their ground state, 2 runs (20 atoms, 2 k-points): 28 s (1,195 bands, 100 eV screening cutoff) and 47 s (1,296 bands, 105 eV screening cutoff) on 4 vCPUs (Intel Xeon).", "G₀W₀@r²SCAN quasiparticle energies with their ground state (20 atoms, 2 k-points, 2,465 bands, 165 eV screening cutoff): 46 s on 16 vCPUs (AMD EPYC).", "G₀W₀@r²SCAN quasiparticle energies with their ground state (20 atoms, 2 k-points, 4,788 bands, 260 eV screening cutoff): 1.8 min on 60 vCPUs (Intel Xeon).", "r²SCAN single point with band energies, 2 runs (20 atoms, 24 k-points): 16 s (bands at 4 k-points) and 17 s (bands at 2 k-points) on 4 vCPUs (Intel Xeon).", "r²SCAN+SOC single point with band energies (20 atoms, 24 k-points, with a search for the band edges over many further k-points): 25 s on 16 vCPUs (AMD EPYC).", "Together these used 5.7 vCPU-hours."]}}